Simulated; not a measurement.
{"formula": "NaRu2O4", "space_group": "Pnma", "property": "Bader charges", "method": {"name": "r²SCAN, with Bader's analysis of the density", "program": "our DFT code", "known_error": "In our tests on over 100 crystals, our DFT code's and VASP's mean charges of an element differed by 0.01 e in the median, and by about 0.3 e at most, in perchlorates, where our DFT code's match a calculation with all the electrons."}, "notes": ["A Bader charge is not an oxidation state: in a salt it's usually smaller, and in an alloy it also counts how the atoms share the space.", "Our own script averages the atoms' charges, and gives any maximum of the density on a bond between two like atoms of a non-metal or metalloid to those atoms.", "Electrons between the atoms, as in an electride, count as an atom's unless the density has a maximum there.", "The remaining notes are on the crystal's structure and ground state.", "Without a U, r²SCAN can turn an insulating oxide or halide with moments into a metal.", "r²SCAN can give a metal moments that are too large, or that the real one lacks, and can choose the wrong order."], "caution": "The crystal's structure or ground state is in some doubt; see the notes after the results.", "values": {"mean_charges_e": {"Na": 0.88, "Ru": 1.66, "O": -1.05}, "mean_basin_volumes_Å3": {"Na": 7.5, "Ru": 11.2, "O": 11.1}}, "structure": {"cell": {"a": 9.261, "b": 2.933, "c": 10.944}, "sites": [["Na", "4c", 0.2406, 0.25, 0.1538], ["Ru", "4c", 0.0602, 0.25, 0.3835], ["Ru", "4c", 0.0855, 0.25, 0.8949], ["O", "4c", 0.0832, 0.25, 0.5676], ["O", "4c", 0.2942, 0.25, 0.843], ["O", "4c", 0.3879, 0.25, 0.5232], ["O", "4c", 0.476, 0.25, 0.2814]], "relaxed_in": "r²SCAN", "starting_structure": "a calculated one from the Materials Project"}, "ground_state": {"method": "r²SCAN", "program": "our DFT code", "energy_above_hull_meV_per_atom": 6, "magnetic_order": "antiferromagnetic"}, "notes_on_the_results": {"notes": ["The remaining notes are on the crystal's structure and ground state.", "Learned potentials relaxed some other structures of this formula and put them higher, and DFT didn't calculate them, so one may still be lower.", "The ground state leaves out spin–orbit coupling, which is strong on Ru, and can change or remove the moments, and with them the order and any gap."]}, "run_times": {"this_property": ["Our DFT code, r²SCAN single point with Bader charges (28 atoms, 288 k-points, spin-polarised): 2.5 min on 16 vCPUs (AMD EPYC)."]}}